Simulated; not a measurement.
{"material": "amorphous Al₇₃Hf₂₀Y₇ oxide", "nominal_atomic_percent": {"Al": 28.08, "Hf": 7.69, "O": 61.54, "Y": 2.69}, "how_its_cells_were_made": "The learned potential PET-MAD-S 1.6 cooled 6 melts of about 100 atoms (starting temperature 3200 to 4300 K) at 70 to 95 K/ps, with its pressure corrected to DFT's, to 45% of their starting temperature, and then to 300 K in a few ps. VASP, in r²SCAN+rVV10 without spin, then relaxed each glass's atoms and volume at 0 K. Springs kept the hot anions from pairing. So fast a quench leaves more disorder than a real glass has, and the composition may really crystallise or unmix.", "cell": "Number 3 of 6. One cell's values scatter about the glass's.", "atoms_in_the_cell": {"Al": 27, "Hf": 7, "O": 59, "Y": 3}, "structure": {"method": "A learned potential's quench, last relaxed in r²SCAN+rVV10 by our DFT code.", "cubic_cell_side_angstrom": 10.198, "positions_angstrom": {"Al": [[1.33, 4.1, 3.35], [4.07, 2.97, 1.88], [9.97, 1.3, 7.96], [3.26, 3.46, 5.92], [9.12, 1.97, 2.59], [6.69, 4.19, 1.35], [0.41, 3.61, 6.55], [7.26, 0.89, 5.14], [7.74, 6.35, 9.53], [6.15, 1.71, 2.96], [7.93, 1.48, 0.27], [1.73, 8.74, 0.73], [4.39, 0.81, 0.09], [4.41, 10.19, 5.31], [6.24, 8.35, 0.69], [1.91, 8.45, 6.37], [5.58, 4.56, 4.17], [4.2, 6.65, 5.29], [3.7, 9.63, 2.35], [9.98, 6.21, 6.76], [9.47, 3.97, 9.91], [5.27, 5.89, 8.39], [8.79, 8.83, 1.61], [6.1, 7.57, 3.47], [3.94, 3.58, 8.93], [9.41, 9.01, 5.79], [2.9, 1.22, 7.58]], "Hf": [[6.67, 7.96, 6.37], [1.13, 7.32, 3.64], [1.56, 5.9, 9.0], [7.33, 3.66, 7.41], [8.42, 5.07, 4.39], [6.49, 0.48, 8.21], [9.35, 8.61, 8.7]], "O": [[9.05, 4.56, 6.34], [0.13, 9.13, 0.26], [1.04, 7.58, 7.63], [5.4, 4.07, 8.09], [2.39, 3.02, 2.42], [5.13, 8.27, 4.82], [9.81, 7.83, 2.59], [4.2, 4.81, 5.41], [7.94, 4.81, 0.22], [5.64, 9.84, 6.61], [10.14, 6.18, 4.89], [1.14, 5.09, 7.2], [4.42, 1.04, 8.52], [9.75, 3.8, 3.26], [5.84, 6.77, 9.97], [9.94, 9.85, 7.22], [0.51, 1.21, 2.75], [4.7, 1.09, 1.89], [5.75, 0.66, 4.3], [4.94, 6.9, 6.96], [2.87, 9.84, 6.66], [6.82, 4.16, 5.43], [7.04, 4.85, 2.93], [8.86, 7.58, 6.66], [4.79, 8.3, 1.82], [4.89, 6.17, 3.52], [2.87, 10.15, 0.7], [2.84, 3.12, 7.63], [7.1, 5.85, 7.94], [2.57, 7.25, 5.28], [0.96, 4.37, 10.15], [9.4, 3.15, 8.31], [7.91, 9.48, 5.19], [1.96, 5.66, 2.8], [6.94, 2.46, 1.51], [0.77, 9.01, 5.01], [7.34, 8.8, 8.09], [3.58, 2.53, 0.14], [8.38, 0.38, 1.65], [4.94, 4.41, 1.15], [7.24, 6.79, 4.7], [3.55, 5.35, 9.13], [7.86, 1.89, 3.83], [0.3, 1.9, 6.33], [1.67, 3.58, 5.05], [1.42, 1.21, 8.73], [8.67, 0.53, 9.09], [9.4, 2.53, 0.77], [9.53, 6.33, 8.91], [2.32, 7.32, 10.17], [3.59, 1.73, 5.78], [5.05, 3.09, 3.38], [2.33, 8.35, 2.35], [8.05, 7.97, 0.11], [6.93, 2.3, 9.15], [3.26, 10.11, 3.94], [7.35, 1.72, 6.68], [5.91, 9.96, 10.13], [7.15, 8.27, 2.28]], "Y": [[1.39, 1.87, 0.7], [1.57, 1.08, 4.6], [3.76, 6.32, 1.45]]}}, "density": {"method": "The volume that VASP's r²SCAN+rVV10 gave after the learned potential's quench.", "known_error": "It was 4% from the measured density (root mean square) in 45 oxide glasses and dense films.", "g_per_cm3": 4.99}, "thermal_conductivity": {"method": "Calculated by the harmonic theory of Allen and Feldman, in r²SCAN+rVV10 without spin, by our plane-wave PAW DFT code. That relaxed the cell's atoms again at its volume, to 0.003 eV/Å, and found its force constants by perturbation theory, at 500 eV and Γ. They were interpolated to 4×4×4 wavevectors, with the long-ranged forces of the Born charges. A mode's diffusivity sums its couplings to the others by the heat flux, and we gave that sum's delta function a Gaussian's standard deviation of 1.5 meV, which is four spacings of the lower half of the modes. The modes have Bose–Einstein statistics, and the structure is frozen at every temperature. Anharmonicity, the long free paths of sound waves, any electrons' heat and a film's interfaces are left out.", "known_error": "It usually reads low, and it failed its check on films. For about 55 bulk oxide glasses at room temperature, it gave a median 0.8 of the measured value, and 0.65 to 1.1 for eight in ten. About a quarter of those were measured as diffusivities, which we multiplied by our own heat capacities. For 19 oxide and nitride films the median was 0.8 too, but that range was 0.5 to 1.6, and it predicted the changes between one laboratory's films no better than assuming none. In–Zn and In–Ga–Zn oxides read 0.45 to 0.75, and no oxide of Hf or Zr could be checked. Other temperatures are nearly unchecked, and the cold values can be much lower still, as Si₃N₄'s was at 100 K.", "at_300_k_w_per_m_k": 1.14, "along_x_y_and_z_at_300_k_w_per_m_k": [1.17, 1.11, 1.13], "by_temperature_w_per_m_k": {"100 K": 0.451, "150 K": 0.694, "200 K": 0.885, "250 K": 1.03, "300 K": 1.14, "400 K": 1.27, "500 K": 1.35, "600 K": 1.4}}, "dielectric_response": {"method": "Perturbation theory in r²SCAN+rVV10 by our DFT code, on a shifted 2×2×2 mesh, with the ions' part from the harmonic modes at Γ. One soft mode can dominate that part in a cell.", "known_error": "These weren't themselves checked against measurements. In 356 oxide cells both constants were a median 2% above those of a method in VASP, whose static constant erred by about 25% against measured oxides. That one was 1.6 to 1.8 times too high for five of nine films with much La or Zr, and only 0.4 to 0.6 of the four highest measured constants, those of Nb₂O₅, SrTa₂O₆, LaLuO₃ and a bismuth borate.", "electronic_dielectric_constant": 3.3, "static_dielectric_constant": 12.9, "mean_born_charges_e": {"Al": 2.87, "Hf": 4.59, "O": -2.05, "Y": 3.76}}, "run_times": ["r²SCAN+rVV10 relaxation, perturbation theory with a field and Allen–Feldman sums in our DFT code (96 atoms): 424 s on 16 vCPUs (AMD EPYC)."]}